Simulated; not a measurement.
{"formula": "Ag2RuBr4F2", "space_group": "C2/m", "property": "relaxed structure and formation energy", "method": {"name": "r²SCAN+rVV10", "program": "dft", "known_error": "On layered crystals in our tests, it missed measured formation enthalpies by 0.08 eV per atom and volumes by 1.9% on average. Its competing phases and elements may have used any of our builds. Put on one zero, their energies agreed within 0.13 meV per atom in nine of ten, but about one magnetic run in fifty ended in another state."}, "notes": ["The hull is built from a list of measured and predicted phases of these elements, in the same method. Most of those were relaxed by a learned potential and then loosely by DFT, which in a few left the potential's cell as it was.", "In our tests the cohesive energies of 22 transition metals missed by 0.4 eV per atom on average, and a compound carries its elements' errors in proportion.", "The formation energy is relative to fcc Ag, hcp Ru, solid Br₂ and F₂ molecules.", "Our list of phases has no other structure of this formula, so none was compared.", "Its gap is called direct or indirect in the zone of the magnetic cell, which is twice as large as the crystal's primitive cell and folds its bands.", "Without a U, the gap in r²SCAN+rVV10 of a compound with moments on an open d shell can be several times too narrow.", "The calculation leaves out spin–orbit coupling, which is strong on Ru, and can change or remove the moments, and with them the order and any gap.", "r²SCAN+rVV10 can choose the wrong magnetic order, or give one to a crystal that really has none."], "caution": "Some of these results are doubtful; see the notes after them.", "structure": {"cell": {"a": 9.799, "b": 7.372, "c": 5.397, "beta": 92.33}, "sites": [["Ag", "4i", 0.3629, 0, 1.129], ["Ru", "2a", 0, 0, 0], ["Br", "8j", 0.1239, 0.238, 0.2468], ["F", "4i", 0.1375, 0, 0.768]], "relaxed_in": "r²SCAN+rVV10", "before_relaxation": {"source": "a calculated one from the Alexandria database", "space_group": "C2/m", "cell": {"a": 10.488, "b": 8.333, "c": 6.206, "beta": 97.25}, "sites": [["Ag", "4i", 0.3768, 0, 0.8703], ["Ru", "2a", 0, 0, 0], ["Br", "8j", 0.1227, 0.2045, 0.2408], ["F", "4i", 0.1332, 0, 0.8141]]}}, "values": {"formation_energy_eV_per_atom": -0.79, "energy_above_hull_meV_per_atom": 71, "cohesive_energy_eV_per_atom": 3.09, "band_gap_eV": 0.96, "gap_is_direct": false, "least_direct_gap_eV": 1.09, "density_g_per_cm3": 5.75, "volume_Å3_per_atom": 21.64, "magnetic_order": "antiferromagnetic", "kind_of_order_is_decided_in_this_method": true, "net_moment_μB_per_formula_unit": 0.0, "dimensions_of_bonding": 2, "is_polar": false, "nearest_neighbours_Å": {"Ru–F": 1.88, "Ru–Br": 2.49, "Ag–Br": 2.81}, "neighbours": {"Ag": "6 Br (2 at 2.81, 2 at 3.01 and 2 at 3.25 Å), 1 F at 2.88 Å and 1 Ag at 3.08 Å [2 more Br at 3.88 Å]", "Ru": "2 F at 1.88 Å (180° apart) and 4 Br at 2.49 Å [RuF₂Br₄ octahedron]", "Br": "1 Ru at 2.49 Å and 3 Ag (1 at 2.81, 1 at 3.01 and 1 at 3.25 Å)", "F": "1 Ru at 1.88 Å and 1 Ag at 2.88 Å (Ru–F–Ag 96°)"}, "shortest_distances_of_other_pairs_Å": {"Ag–Ru": 3.6}, "lowest_mixture_of_other_formulas": [{"formula": "RuBr2F2", "space_group": "Cmmm", "share_of_atoms": 0.556, "formation_energy_eV_per_atom": -1.203, "structure_is_from": "our own calculations"}, {"formula": "AgBr", "space_group": "Fm-3m", "share_of_atoms": 0.444, "formation_energy_eV_per_atom": -0.436, "structure_is_from": "the Materials Project"}], "energy_above_that_mixture_meV_per_atom": 71}, "notes_on_the_results": {"notes": ["DFT reaches this structure both by itself and after a learned potential has taken the relaxation's first steps. No distortion of lower symmetry was looked for, except any that an order of spins or orbitals brings, so the crystal may be unstable against one.", "The crystal's relaxation moved far from the starting structure.", "Through its 6 Br and 1 F, Ag shares faces with 1 Ag and 1 Ru, edges with 2 Ag and 2 Ru, and corners with 4 Ag. Through its 4 Br and 2 F, Ru shares faces with 2 Ag, and edges with 4 Ag.", "The strongest bonds, judged by their lengths, form layers, and the shortest contact between those is Br–F at 3.31 Å."]}, "run_times": {"relaxation_and_ground_state": ["The learned potential PET-MAD, first guess at the structure, which DFT may not use (9 atoms): 9 s on 4 vCPUs (Intel Xeon).", "r²SCAN+rVV10 single point, 6 runs (9 atoms): from 12 s (90 k-points, light settings) to 18 s (96 k-points, spin-polarised, light settings) on 4 vCPUs (Intel Xeon), summing to 95 s.", "r²SCAN+rVV10 single point, 13 runs (spin-polarised): from 7 s (18 atoms, 45 k-points, light settings) to 23 s (18 atoms, 64 k-points, light settings) on 16 vCPUs (Intel Xeon), summing to 2.8 min.", "r²SCAN+rVV10 relaxation, 6 runs (spin-polarised): from 6 s (9 atoms, 50 k-points, 2 steps) to 44 s (9 atoms, 90 k-points, 15 steps) on 16 vCPUs (Intel Xeon), summing to 1.9 min.", "r²SCAN+rVV10 single point with band energies, 2 runs (18 atoms, 96 k-points, spin-polarised): 13 s (bands at 14 k-points) and 89 s (bands at 107 k-points) on 16 vCPUs (Intel Xeon).", "Together these used 1.8 vCPU-hours."]}}